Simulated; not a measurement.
{"formula": "Rb2MnCl6", "space_group": "Fm-3m", "property": "electric field gradients and quadrupole couplings", "method": {"name": "r²SCAN+U+rVV10 (U = 1.7 eV on Mn)", "program": "dft", "known_error": "In our tests on 74 crystals, none a known magnet or with a U, 83 quadrupole couplings lay typically 10% from the measured ones, but small ones can be far off, and in four salts with nearly degenerate d orbitals Fe's Mössbauer splittings were mostly 1.6 to 3 times too large."}, "notes": ["The gradients are for atoms at rest. Vzz is the tensor's principal value of largest size. A coupling is the size of eQVzz/h, for the isotope's tabulated quadrupole moment Q (Stone, IAEA, INDC(NDS)-0833, 2021).", "The gradients are those of the magnetic state, whose order, uneven filling of the orbitals or slight distortion can give a site a gradient or an asymmetry that the structure's symmetry forbids. Where it makes a site's atoms differ, the largest is given. An NQR line leaves out the hyperfine field of that order, which would split it.", "The remaining notes are on the crystal's structure and ground state.", "In our tests on five chlorides and bromides, the gap in r²SCAN with a U was up to 1.5 eV too narrow.", "r²SCAN+U+rVV10 can choose the wrong magnetic order, or give one to a crystal that really has none."], "values": {"sites": {"Rb": {"Vzz_1e21_V_per_m2": 0.0}, "Mn": {"Vzz_1e21_V_per_m2": -0.011, "asymmetry": 0.0, "isotope": "55Mn", "quadrupole_coupling_size_MHz": 0.088, "highest_NQR_line_MHz": 0.026}, "Cl": {"Vzz_1e21_V_per_m2": 19.4, "asymmetry": 0.0, "Vzz_axis": "along ⟨100⟩ (towards a neighbouring Mn)", "isotope": "35Cl", "quadrupole_coupling_size_MHz": 38.3, "highest_NQR_line_MHz": 19.2}}}, "structure": {"cell": {"a": 9.758}, "sites": [["Rb", "8c", 0.25, 0.25, 0.25], ["Mn", "4a", 0, 0, 0], ["Cl", "24e", 0.235, 0, 0]], "relaxed_in": "r²SCAN+U+rVV10 (U = 1.7 eV on Mn)", "starting_structure": "a measured one from the Crystallography Open Database"}, "ground_state": {"method": "r²SCAN+U+rVV10", "program": "dft", "energy_above_hull_meV_per_atom": 0, "magnetic_order": "antiferromagnetic"}, "notes_on_the_results": {"notes": ["Among the atoms of Cl, Vzz lies along 3 different directions.", "By Löwdin's projections, Cl's p orbital along the axis of Vzz holds 1.61 electrons, and the two across it 1.94 each on average. These counts move charge from anions to cations, so they compare only between sites with like neighbours, and to about 0.03 electron. In our tests such counts followed large changes of a gradient, but not always those of about 10%."]}, "run_times": {"this_property": ["r²SCAN+U+rVV10 single point with electric field gradients (18 atoms, 108 k-points, spin-polarised): 24 s on 16 vCPUs (AMD EPYC).", "r²SCAN+U+rVV10 single point (18 atoms, 108 k-points, spin-polarised): 28 s on 16 vCPUs (AMD EPYC).", "Together these used 14 vCPU-minutes."]}}